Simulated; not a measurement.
{"reaction": "LaCl3(NCMe) → LaCl3 + MeCN", "what": "Loss of NCMe from (acetonitrile)trichlorolanthanum as a neutral molecule, in the gas", "ligands": {"NCMe": "acetonitrile"}, "about": "Each species is calculated as one uncharged molecule in vacuum, in its lowest form found, whatever its form in a real solid, liquid or vapour. Molecules are chosen to fill series, and some have never been made.", "series": ["Loss of NCMe from MCl3(NCMe) as a neutral molecule, in the gas", "Loss of L from LaCl3L as a neutral molecule, in the gas"], "method": {"program": "The DFT code, in Gaussian basis sets, with all electrons and scalar relativity (X2C).", "structures": "Shapes, conformers and spins were searched with the learned potential OrbMol-v2. The lowest few of each spin were then relaxed in PBE0-D3(BJ), which also gave the harmonic vibrations. That used x2c-TZVPPall on C and H, and the energies' basis on other atoms.", "energies": "Single points on those structures, each with a search for lower electronic states, in x2c-TZVPPall (quadruple zeta from K on) with added diffuse functions, and with no counterpoise correction. Open shells are unrestricted, and so is a singlet where that lowers it. Each species has the spin that is lowest in ωB97M-V, which is the main method. ωB97M(2) is a double hybrid.", "CCSD(T)": "On restricted Hartree–Fock orbitals, in x2c-TZVPPall, plus MP2's change on going to x2c-QZVPPall with added diffuse functions. Hf to Hg instead have cc-pwCVTZ-PP and cc-pwCVQZ-PP, with core potentials. The valence is correlated, with any shells just under it, and the rest is frozen. It isn't extrapolated to a complete basis.", "thermal_terms": "An ideal gas at 1 bar, of rigid rotors with PBE0-D3(BJ)'s unscaled harmonic vibrations. The entropy of modes under about 100 cm⁻¹ is damped by Grimme's formula. Only one conformer counts, so entropies and free energies of floppy molecules are rough. All the methods share these terms, and the spin–orbit shift.", "charges_and_bond_orders": "Intrinsic charges and spin populations come from the DFT code's own form of intrinsic atomic orbitals, and bond orders are Wiberg–Mayer indices in similar orbitals.", "spin_orbit_coupling": "Its shift is that of self-consistent two-component PBE0, in a triple-zeta basis with spin–orbit core potentials on heavy atoms. A light degenerate radical has its first-order lowering instead, and a free F, Cl or Br atom has its hydride's shift plus that lowering (an atom's from the DFT code's built-in PBE atom)."}, "check_against_measurements": "This reaction counts as unchecked, as the check had too few cases like it. On 25 measured binding enthalpies of neutral ligands (mostly CO on transition metals, and amines and ethers on group 13), ωB97M-V is off by a mean of 13 kJ/mol (12%), and misses the marks that were set beforehand.", "check_of_the_search": "Of 139 random reactions that were searched again, with 2.5 times the effort and other random starts, 0 of 263 species and 2 of 32 saddles came out over 4 kJ/mol lower. The largest fall in a barrier was 41 kJ/mol (13%). The reaction enthalpies moved by a mean of 0.1 kJ/mol (0.04%). That leaves out 1 whose repeat hadn't ended.", "products_less_reactants": {"enthalpy_at_298_K_kJ_per_mol": {"ωB97M-V": 105.3, "PBE0-D3(BJ)": 103.8, "r²SCAN-D4": 101.5, "ωB97M(2)": 108.4, "CCSD(T)": 108.2}, "agreement": "The 5 values agree on its sign. They span 7 kJ/mol, or 7% of ωB97M-V's.", "its_parts_kJ_per_mol": {"ωB97M-V electronic energy": 110.7, "spin–orbit shift": -0.1, "PBE0-D3(BJ) zero-point energy": -2.8, "heating to 298 K": -2.6}, "PBE0-D3(BJ)_entropy_at_298_K_J_per_mol_K": 129, "ωB97M-V_Gibbs_energy_at_1_bar_kJ_per_mol": {"298 K": 67, "500 K": 37, "700 K": 8}, "D3(BJ)_dispersion's_part_of_PBE0's_value_kJ_per_mol": 6.9}, "the_broken_bond_in_PBE0-D3(BJ)": {"ligand": "NCMe", "distances_Å": {"La–N": 2.624}, "bond_order": 0.35, "relaxed_force_constant_N_per_m": 61, "ligand's_intrinsic_charge_e": 0.19, "ligand's_Bader_charge_e": 0.06, "electronic_energy_to_part_the_unrelaxed_fragments_kJ_per_mol": 111, "their_relaxation_afterwards_kJ_per_mol": {"the rest": -2, "the ligand": 0}}, "ceilings_on_the_rate": {"method": "A rough ceiling, as no path was searched: the equilibrium constant, times the rate at which the two products would rejoin if every collision of hard spheres 5 Å across did so, and at most kT/h. A barrier to rejoining, a change of spin or the need to line up makes the real rate lower, perhaps by powers of ten. It's the forward rate alone, in the high-pressure limit, so a small molecule at a reactor's pressure can be far slower, and a surface far faster. The rates aren't checked against measurements, and an error of 10 kJ/mol changes one 8-fold at 300 °C. The methods share their entropies, whose error can be tenfold too, and isn't in the spread.", "200 °C": {"log10_of_the_rate_per_s": {"ωB97M-V": 5.2, "PBE0-D3(BJ)": 5.4, "r²SCAN-D4": 5.7, "ωB97M(2)": 4.9, "CCSD(T)": 4.9}, "spread_across_methods_in_powers_of_ten": 0.8, "in_ωB97M-V": {"set_by": "the products' parting", "ΔH_kJ_per_mol": 102, "log10_of_the_prefactor_of_exp(−ΔH/RT)_per_s": 16.6}}, "300 °C": {"log10_of_the_rate_per_s": {"ωB97M-V": 7.3, "PBE0-D3(BJ)": 7.5, "r²SCAN-D4": 7.7, "ωB97M(2)": 7.0, "CCSD(T)": 7.1}, "spread_across_methods_in_powers_of_ten": 0.6, "in_ωB97M-V": {"set_by": "the products' parting", "ΔH_kJ_per_mol": 101, "log10_of_the_prefactor_of_exp(−ΔH/RT)_per_s": 16.5}}, "400 °C": {"log10_of_the_rate_per_s": {"ωB97M-V": 8.8, "PBE0-D3(BJ)": 8.9, "r²SCAN-D4": 9.1, "ωB97M(2)": 8.6, "CCSD(T)": 8.6}, "spread_across_methods_in_powers_of_ten": 0.5, "in_ωB97M-V": {"set_by": "the products' parting", "ΔH_kJ_per_mol": 99, "log10_of_the_prefactor_of_exp(−ΔH/RT)_per_s": 16.5}}}, "species": [{"species": "LaCl3(NCMe)", "name": "(acetonitrile)trichlorolanthanum", "formula": "C2H3Cl3LaN", "spin": "singlet", "starts_relaxed": {"by the learned potential": 40, "by DFT, until clearly higher": 2}, "in_PBE0-D3(BJ)": {"bonds_to_the_centre": [{"ligand": "Cl", "count": 3, "distances_Å": {"La–Cl": 2.598}, "bond_order": 0.96, "relaxed_force_constant_N_per_m": 149, "ligand's_intrinsic_charge_e": -0.44}, {"ligand": "NCMe", "count": 1, "distances_Å": {"La–N": 2.624}, "bond_order": 0.35, "relaxed_force_constant_N_per_m": 61, "ligand's_intrinsic_charge_e": 0.19}], "angles_degrees": {"Cl–La–Cl": [117], "Cl–La–N": [100]}, "centre's_charge_e": {"intrinsic": 1.12, "Bader": 2.12}, "dipole_moment_D": 10.41, "highest_filled_level_eV": -8.18, "orbital_gap_eV": 6.47, "zero_point_energy_kJ_per_mol": 128.6, "entropy_at_298_K_J_per_mol_K": 471, "strongest_harmonic_infrared_bands_[cm⁻¹,km/mol]": [[186, 22], [298, 11], [311, 274], [1453, 28], [2413, 151]], "atoms_Å": "La 0.000 0.000 0.000; Cl -1.812 -1.652 0.857; Cl -0.844 2.216 -1.061; Cl 2.218 0.112 1.349; C 1.608 -2.503 -4.279; C 1.166 -1.812 -3.093; N 0.815 -1.264 -2.151; H 1.137 -2.059 -5.157; H 2.691 -2.419 -4.368; H 1.331 -3.555 -4.214"}}, {"species": "LaCl3", "name": "lanthanum trichloride", "formula": "Cl3La", "spin": "singlet", "starts_relaxed": {"by the learned potential": 16, "by DFT, until clearly higher": 3}, "in_PBE0-D3(BJ)": {"bonds_to_the_centre": [{"ligand": "Cl", "count": 3, "distances_Å": {"La–Cl": 2.573}, "bond_order": 1.01, "relaxed_force_constant_N_per_m": 160, "ligand's_intrinsic_charge_e": -0.4}], "angles_degrees": {"Cl–La–Cl": [119]}, "centre's_charge_e": {"intrinsic": 1.2, "Bader": 2.11}, "dipole_moment_D": 1.69, "highest_filled_level_eV": -8.9, "orbital_gap_eV": 6.33, "zero_point_energy_kJ_per_mol": 6.7, "entropy_at_298_K_J_per_mol_K": 358, "strongest_harmonic_infrared_bands_[cm⁻¹,km/mol]": [[311, 1], [326, 297]], "atoms_Å": "La 0.000 0.000 0.000; Cl 1.425 -1.490 -1.539; Cl 0.240 2.557 -0.159; Cl -1.061 -1.029 2.106"}}, {"species": "MeCN", "name": "acetonitrile", "formula": "C2H3N", "smiles": "CC#N", "spin": "singlet"}], "run_times": ["search over shapes, conformers and spins, with the learned potential OrbMol-v2, 3 runs (4 to 10 atoms): 12 to 73 s each on 4 vCPUs (AMD EPYC).", "PBE0-D3(BJ) relaxations and vibrations, in the DFT code (10 atoms): 355 s on 8 vCPUs (AMD EPYC).", "single points in four functionals, with PBE0's charges and bond orders, in the DFT code (10 atoms): 115 s on 8 vCPUs (AMD EPYC).", "PBE0-D3(BJ) relaxations and vibrations, in the DFT code, 2 runs (4 to 6 atoms): 22 to 248 s each on 4 vCPUs (AMD EPYC).", "single points in four functionals, with PBE0's charges and bond orders, in the DFT code, 2 runs (4 to 6 atoms): 14 to 87 s each on 4 vCPUs (AMD EPYC, Intel Xeon).", "PBE0 single points without and with spin–orbit coupling, in the DFT code, 3 runs (4 to 10 atoms): 4 to 21 s each on 4 vCPUs (AMD EPYC).", "CCSD(T) in a triple-zeta basis, and MP2 in a quadruple-zeta one, in the DFT code (10 atoms): 176 s on 16 vCPUs (AMD EPYC).", "CCSD(T) in a triple-zeta basis, and MP2 in a quadruple-zeta one, in the DFT code (4 atoms): 38 s on 8 vCPUs (AMD EPYC).", "CCSD(T) in a triple-zeta basis, and MP2 in a quadruple-zeta one, in the DFT code (6 atoms): 6 s on 4 vCPUs (AMD EPYC).", "PBE0-D3(BJ) single points of the two unrelaxed fragments, in the DFT code (4 atoms): 13 s on 4 vCPUs (AMD EPYC)."]}